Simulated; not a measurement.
{"layers_of": "SiH", "formula": "SiH", "series": "Only the coverage changes.", "face": "TaSi₂(10-12)", "about": "Part of a network of reactions for the thermal atomic layer deposition of TaSi2 on itself. The slab was cut from the crystal at rev-vdW-DF2's lattice (a = 4.800, c = 6.586 Å), and is 7.6 Å thick, with its lowest 52% of atoms held and Si outermost. In rev-vdW-DF2 it had the lowest surface energy of 24 endings of 6 low-index faces that aren't polar, each in its smallest cell, at chemical potentials midway between those of the film's equilibria with its two neighbouring solids. In rev-vdW-DF2's tests of this slab with Cl, CO and an adatom, a finer k-mesh than the energies' moved an energy of adsorption by up to 0.009 eV (0.6%), a wider cell (where the site was the same) by 0.01 eV (0.7%), and more held layers by 0.06 eV (3.8%), where the percentages are of those energies' mean size.", "method": "Plane-wave PAW DFT in our DFT code. rev-vdW-DF2 made the structures and vibrations, from starts that learned potentials proposed, and r²SCAN+rVV10, optB88-vdW and RPBE are single points on those structures. optB88-vdW is close kin to rev-vdW-DF2, so their agreement shows little. RPBE has no dispersion, so it binds large fragments too weakly, to the slab and to each other. A star marks what is adsorbed. Energies are electronic, with no zero-point energy unless they say so. PET-MAD ran with D3 dispersion. The slab is Ta27Si60, with its lowest 45 atoms held, in a cell of 1.53 nm² by 25 Å, with a dipole correction. Its k-mesh is 2×2 shifted for structures and 3×3 shifted for energies, which are extrapolated from a Gaussian smearing of 0.2 eV. Each energy had a search for lower electronic states. rev-vdW-DF2's also tested for a magnet, and the other methods have spin only where it found one. Each layer is the lowest that was found with every copy whole and touching the slab, and with no atom of the slab over about 1.8 Å from its site. It has to repeat with the cell, so an order that doesn't fit is missed. Copies may not come within bonding distance, of about 1.25 single bonds, except by metal, Si or B atoms, or as bare P. Nothing here tests a layer against breaking up, or against a compound of the film.", "known_errors": ["Against 9 binding energies of H, O and small molecules on Ru, Rh and Ir, derived from measurements, the mean absolute error was 0.33 eV (29% of the mean size) in rev-vdW-DF2, 0.49 (43%) in r²SCAN+rVV10, 0.33 (29%) in optB88-vdW and 0.29 (25%) in RPBE. In rev-vdW-DF2, all of them were too strong. RPBE's error is mostly that of NH₃ and two alkanes, which it binds too weakly or not at all. In rev-vdW-DF2, 7 differences between them of over 0.2 eV (0.61 on average) were 25% off, and 100% had the right sign. So rev-vdW-DF2 missed our pass mark (0.2 eV and 25%, with differences under 50% off and 85% right in sign). Trends between faces are barely tested. No measured case had a halogen, a precursor or a large ligand, or was on Mo or a compound.", "Against the 7 densest layers seen in vacuum on Ru and Rh, the mean absolute error was 0.10 of a layer (17% of the mean size) in rev-vdW-DF2, 0.14 (23%) in r²SCAN+rVV10, 0.10 (17%) in optB88-vdW and 0.08 (14%) in RPBE. Ours end where one more molecule binds by under 30 kT, partly at assumed temperatures, and Cl's and Br's were 56% and 31% too dense in rev-vdW-DF2, though slow sticking may limit the measured ones. Against 2 measured falls of binding with coverage on Ru, the mean absolute error was 0.18 eV (41% of the mean size) in rev-vdW-DF2, 0.15 (34%) in r²SCAN+rVV10, 0.18 (40%) in optB88-vdW and 0.07 (16%) in RPBE. So rev-vdW-DF2 met our pass mark (20% in the layers, and 0.2 eV and 50% in the falls). No measured case was of a large ligand, or on Mo or a compound.", "For 42 random fragments and faces, a search twice as long from another seed differed by 0.010 eV a copy on average over 216 counts (4% of their mean change with coverage), and 0.24 at worst, where no atom of the slab had moved by over 0.8 Å. Where one had, it was 0.037 eV a copy on average over 69 counts (11% of their mean change with coverage), and 0.23 at worst.", "In 54 random cases with no spin in the narrower cells, VASP's r²SCAN+rVV10 gave the changes in a copy's mean energy with coverage within 0.011 eV of this program's on average (2.4% of their mean size), and 0.05 eV at worst."], "search": "At each count the learned potential PET-MAD began 64 to 112 relaxations, of ordered and random arrangements and of changes to the lowest. Another learned potential also ranked the lowest, with short anneals. DFT relaxed up to 5 of each count, and a lower one may exist.", "reaction": "SiH4(g) → SiH* + 1.5 H2(g)", "how_to_read": "A further copy's energy is the mean for those added since the row before. Structures have z from the clean slab's highest atom. Distances between copies leave out H. Only the last listed copy vibrates, with everything else still, and it needn't be a typical one.", "clean_face_in_rev-vdW-DF2": {"sides_Å": [[14.3, 0.0], [-4.64, 10.68]], "repeats_of_its_smallest_cell": 3, "work_function_eV": 4.94, "highest_atoms_Å": "Si 5.92 6.02 -2.36; Si 2.70 2.46 -2.36; Si 9.14 9.58 -2.36; Si 8.87 4.92 -1.91; Si 5.65 1.36 -1.91; Si -2.21 8.48 -1.91; Si 10.40 1.93 -1.41; Si 2.54 9.04 -1.41; Si -0.68 5.49 -1.41; Ta 6.73 8.53 -1.60; Ta 3.51 4.97 -1.60; Ta 0.29 1.41 -1.60; Ta 6.55 3.79 -1.23; Ta 3.32 0.23 -1.23; Ta 9.77 7.35 -1.23; Ta 7.91 0.91 -0.78; Ta 0.05 8.03 -0.78; Ta 11.13 4.47 -0.78; Si 12.21 0.26 -0.68; Si 4.35 7.38 -0.68; Si 1.12 3.83 -0.68; Si 7.38 6.23 -0.38; Si 4.16 2.67 -0.38; Si -3.71 9.79 -0.38; Si 4.90 9.77 -0.04; Si 1.68 6.21 -0.05; Si 12.76 2.65 -0.04; Si 8.87 3.31 0.00; Si 1.00 10.43 0.00; Si -2.22 6.87 0.00"}, "layers": [{"copies": 1, "per_nm²": 0.7, "each_further_copy_eV": {"rev-vdW-DF2": -0.72, "r²SCAN+rVV10": -0.73, "optB88-vdW": -0.55, "RPBE": -0.39, "range": "0.34 eV, 57% of their mean size (0.18 eV without RPBE)", "signs": "agree"}, "in_rev-vdW-DF2": {"copies_by_their_bonds": {"Si to 2 Si and 2 Ta": 1}, "bonds_to_the_slab_Å": {"Si–Si": "2.43 to 2.45", "Si–Ta": "2.68 to 2.69"}, "mean_bader_charge_e": -0.21, "work_function_eV": 4.89, "largest_move_of_a_slab_atom_Å": 0.13, "the_last_copy's_wavenumbers_cm-1": "176 225 287 498 555 2106", "structure_Å": "Si 8.45 9.01 0.43; H 8.12 8.95 1.90"}}, {"copies": 3, "per_nm²": 2.0, "each_further_copy_eV": {"rev-vdW-DF2": -0.84, "r²SCAN+rVV10": -0.85, "optB88-vdW": -0.66, "RPBE": -0.51, "range": "0.34 eV, 48% of their mean size (0.19 eV without RPBE)", "signs": "agree"}, "mean_of_all_copies_eV": {"rev-vdW-DF2": -0.8, "r²SCAN+rVV10": -0.81, "optB88-vdW": -0.62, "RPBE": -0.47}, "in_rev-vdW-DF2": {"copies_by_their_bonds": {"Si to 2 Si and 2 Ta": 2, "Si to 3 Si and 2 Ta": 1}, "bonds_to_the_slab_Å": {"Si–Si": "2.39 to 2.88", "Si–Ta": "2.57 to 2.74"}, "to_the_nearest_other_copy_Å": "3.37 to 4.63", "mean_bader_charge_e": -0.19, "work_function_eV": 4.75, "largest_move_of_a_slab_atom_Å": 0.14, "the_last_copy_is_bonded": "Si to 2 Si and 2 Ta", "the_last_copy's_wavenumbers_cm-1": "106 225 314 470 527 2112", "structure_Å": "Si 1.92 1.83 0.43; H 1.57 1.79 1.88; Si 8.56 9.00 0.47; H 8.22 8.85 1.93; Si 9.88 5.93 0.90; H 9.77 6.10 2.39"}}, {"copies": 6, "per_nm²": 3.9, "each_further_copy_eV": {"rev-vdW-DF2": -0.75, "r²SCAN+rVV10": -0.78, "optB88-vdW": -0.59, "RPBE": -0.42, "range": "0.36 eV, 57% of their mean size (0.19 eV without RPBE)", "signs": "agree"}, "mean_of_all_copies_eV": {"rev-vdW-DF2": -0.78, "r²SCAN+rVV10": -0.79, "optB88-vdW": -0.6, "RPBE": -0.44}, "in_rev-vdW-DF2": {"copies_by_their_bonds": {"Si to 2 Si and 2 Ta": 3, "Si to 3 Si and 2 Ta": 2, "Si to 3 Si and 1 Ta": 1}, "bonds_to_the_slab_Å": {"Si–Si": "2.32 to 2.84", "Si–Ta": "2.58 to 2.75"}, "to_the_nearest_other_copy_Å": "2.66 to 4.26", "contacts_of_bonding_length_between_copies": {"Si–Si": 1}, "mean_bader_charge_e": -0.2, "work_function_eV": 4.62, "largest_move_of_a_slab_atom_Å": 0.68, "the_last_copy_is_bonded": "Si to 3 Si and 1 Ta", "the_last_copy's_wavenumbers_cm-1": "208 283 314 507 548 2129", "structure_Å": "Si 8.65 9.04 0.48; H 8.34 8.88 1.94; Si 9.50 5.73 0.90; H 9.63 5.96 2.38; Si 6.01 2.16 0.89; H 6.23 2.41 2.35; Si 5.11 5.13 0.46; H 4.76 4.95 1.91; Si 1.80 1.69 0.46; H 1.42 1.65 1.91; Si 5.76 7.70 0.71; H 5.74 8.00 2.18"}}, {"copies": 9, "per_nm²": 5.9, "each_further_copy_eV": {"rev-vdW-DF2": -0.42, "r²SCAN+rVV10": -0.41, "optB88-vdW": -0.27, "RPBE": -0.11, "range": "0.31 eV, 102% of their mean size (0.15 eV without RPBE)", "signs": "agree"}, "mean_of_all_copies_eV": {"rev-vdW-DF2": -0.66, "r²SCAN+rVV10": -0.66, "optB88-vdW": -0.49, "RPBE": -0.33}, "in_rev-vdW-DF2": {"copies_by_their_bonds": {"Si to 2 Si and 2 Ta": 5, "Si to 2 Si and 1 Ta": 2, "Si to 3 Si and 2 Ta": 1, "Si to 3 Si and 1 Ta": 1}, "bonds_to_the_slab_Å": {"Si–Si": "2.30 to 2.82", "Si–Ta": "2.59 to 2.79"}, "to_the_nearest_other_copy_Å": "2.41 to 3.55", "contacts_of_bonding_length_between_copies": {"Si–Si": 2}, "mean_bader_charge_e": -0.16, "work_function_eV": 4.56, "largest_move_of_a_slab_atom_Å": 0.65, "the_last_copy_is_bonded": "Si to 2 Si and 2 Ta", "the_last_copy's_wavenumbers_cm-1": "177 231 284 501 560 2090", "structure_Å": "Si 5.12 5.40 0.47; H 4.73 5.33 1.92; Si -1.68 9.23 0.93; H -1.47 9.49 2.39; Si 2.13 1.88 0.49; H 1.83 1.77 1.96; Si 3.29 10.12 1.49; H 3.51 10.57 2.90; Si 1.65 8.35 1.38; H 1.18 8.00 2.76; Si 6.17 2.05 0.95; H 6.34 2.34 2.42; Si 8.33 8.71 0.47; H 7.98 8.51 1.92; Si 13.64 0.56 0.74; H 13.60 0.87 2.20; Si 9.26 5.61 0.93; H 9.50 5.90 2.39"}}, {"copies": 12, "per_nm²": 7.9, "mean_of_all_copies_eV": {"rev-vdW-DF2": -0.53, "r²SCAN+rVV10": -0.53, "optB88-vdW": -0.37, "RPBE": -0.2}, "in_rev-vdW-DF2": {"copies_by_their_bonds": {"Si to 2 Si and 1 Ta": 4, "Si to 2 Si and 2 Ta": 4, "Si to 3 Si and 2 Ta": 3, "Si to 3 Si": 1}, "bonds_to_the_slab_Å": {"Si–Si": "2.29 to 2.85", "Si–Ta": "2.58 to 2.89"}, "to_the_nearest_other_copy_Å": "2.41 to 3.53", "contacts_of_bonding_length_between_copies": {"Si–Si": 3}, "mean_bader_charge_e": -0.15, "work_function_eV": 4.47, "largest_move_of_a_slab_atom_Å": 0.85, "the_last_copy_is_bonded": "Si to 2 Si and 2 Ta", "the_last_copy's_wavenumbers_cm-1": "248 260 331 527 578 2082", "structure_Å": "Si 13.73 0.50 0.78; H 13.56 0.93 2.20; Si 6.18 2.09 0.96; H 6.37 2.38 2.42; Si 5.13 5.39 0.49; H 4.74 5.30 1.94; Si 8.34 8.72 0.50; H 7.92 8.51 1.93; Si -1.56 9.36 0.94; H -1.41 9.63 2.40; Si 10.25 1.96 0.57; H 10.62 1.79 2.01; Si 1.58 8.45 1.45; H 1.06 8.12 2.82; Si 3.30 10.14 1.53; H 3.54 10.65 2.92; Si 9.36 5.78 0.96; H 9.59 6.02 2.42; Si 12.37 5.10 1.57; H 11.97 4.76 2.98; Si 0.46 4.84 1.47; H 1.03 4.09 2.64; Si 2.18 1.72 0.53; H 1.88 1.59 2.00"}}, {"copies": 15, "per_nm²": 9.8, "mean_of_all_copies_eV": {"rev-vdW-DF2": -0.44, "r²SCAN+rVV10": -0.44, "optB88-vdW": -0.29, "RPBE": -0.1}, "in_rev-vdW-DF2": {"copies_by_their_bonds": {"Si to 2 Si and 2 Ta": 3, "Si to 1 Si and 1 Ta": 3, "Si to 3 Si and 1 Ta": 3, "Si to 3 Si and 2 Ta": 2, "Si to 1 Si": 2, "Si to 2 Si and 1 Ta": 1, "Si to 1 Si and 2 Ta": 1}, "bonds_to_the_slab_Å": {"Si–Si": "2.28 to 2.92", "Si–Ta": "2.57 to 3.08"}, "to_the_nearest_other_copy_Å": "2.30 to 3.14", "contacts_of_bonding_length_between_copies": {"Si–Si": 13}, "mean_bader_charge_e": -0.12, "work_function_eV": 4.33, "largest_move_of_a_slab_atom_Å": 0.63, "the_last_copy_is_bonded": "Si to 1 Si and 2 Ta", "the_last_copy's_wavenumbers_cm-1": "186 243 368 494 683 2022", "structure_Å": "Si 8.49 8.73 0.52; H 8.25 8.35 1.96; Si 5.21 5.32 0.46; H 4.86 5.10 1.90; Si 2.02 1.65 0.52; H 1.83 1.38 1.99; Si 9.84 2.48 2.35; H 9.26 2.99 3.64; Si 1.95 11.24 1.84; H 1.58 10.96 3.26; Si -1.93 5.31 1.81; H -2.54 6.14 2.92; Si 2.57 4.10 0.78; H 2.61 4.30 2.25; Si 13.81 0.35 0.83; H 13.73 0.71 2.28; Si 5.90 7.66 0.78; H 5.77 7.97 2.23; Si 0.13 6.63 1.50; H 0.50 7.24 2.82; Si 12.19 3.01 2.35; H 12.89 2.46 3.58; Si 9.04 0.28 2.00; H 9.01 -0.84 3.01; Si -1.58 9.19 0.94; H -1.45 9.43 2.41; Si 9.40 5.75 0.93; H 9.41 6.05 2.40; Si 6.20 2.75 1.20; H 6.58 3.55 2.42"}}, {"copies": 18, "per_nm²": 11.8, "mean_of_all_copies_eV": {"rev-vdW-DF2": -0.31, "r²SCAN+rVV10": -0.3, "optB88-vdW": -0.18, "RPBE": 0.04}, "in_rev-vdW-DF2": {"copies_by_their_bonds": {"Si to 1 Si": 5, "Si to 2 Si and 1 Ta": 4, "Si to 1 Si and 1 Ta": 3, "Si to 3 Si and 1 Ta": 2, "Si to 2 Si and 2 Ta": 2, "Si to 3 Si and 2 Ta": 2}, "bonds_to_the_slab_Å": {"Si–Si": "2.28 to 2.92", "Si–Ta": "2.55 to 2.92"}, "to_the_nearest_other_copy_Å": "2.32 to 2.99", "contacts_of_bonding_length_between_copies": {"Si–Si": 20, "H–Si": 1}, "mean_bader_charge_e": -0.09, "work_function_eV": 4.31, "largest_move_of_a_slab_atom_Å": 1.09, "the_last_copy_is_bonded": "Si to 2 Si and 1 Ta", "the_last_copy's_wavenumbers_cm-1": "233 296 331 478 608 2137", "structure_Å": "Si 3.31 9.52 1.11; H 3.61 10.34 2.61; Si 2.85 4.08 0.72; H 3.16 4.26 2.17; Si 6.15 11.23 2.48; H 6.16 10.20 3.58; Si 1.14 8.67 1.76; H 0.74 9.57 2.90; Si 7.11 4.72 1.23; H 6.33 5.03 2.48; Si 8.26 8.57 0.80; H 7.92 7.61 1.96; Si 0.27 4.80 1.78; H 0.53 3.70 2.77; Si 8.59 1.22 2.08; H 7.87 1.83 3.25; Si 6.12 2.14 0.94; H 5.86 2.28 2.41; Si -1.62 9.44 0.90; H -1.57 9.74 2.37; Si 10.13 6.95 1.49; H 10.24 7.79 2.73; Si 12.84 1.62 2.27; H 13.28 2.30 3.54; Si 2.07 1.71 0.46; H 1.74 1.50 1.92; Si 9.43 10.36 1.83; H 10.08 9.92 3.11; Si 12.27 5.14 1.58; H 11.84 4.97 3.02; Si 1.75 6.51 2.37; H 2.75 6.14 3.44; Si 9.50 4.70 1.67; H 9.79 3.87 2.89; Si 5.38 8.27 0.99; H 5.66 7.51 2.25"}}, {"copies": 21, "per_nm²": 13.8, "mean_of_all_copies_eV": {"rev-vdW-DF2": -0.18, "r²SCAN+rVV10": -0.15, "optB88-vdW": -0.03, "RPBE": 0.18}, "in_rev-vdW-DF2": {"copies_by_their_bonds": {"Si to 1 Si": 5, "Si to 2 Si and 2 Ta": 4, "Si to 2 Si and 1 Ta": 3, "Si to 3 Si and 2 Ta": 2, "Si to 1 Si and 1 Ta": 2, "Si to 3 Si and 1 Ta": 2, "Si to 2 Si": 1, "no bond to the slab": 1, "Si to 1 Ta": 1}, "bonds_to_the_slab_Å": {"Si–Si": "2.34 to 2.85", "Si–Ta": "2.56 to 2.84"}, "to_the_nearest_other_copy_Å": "2.30 to 2.63", "contacts_of_bonding_length_between_copies": {"Si–Si": 28}, "mean_bader_charge_e": -0.09, "work_function_eV": 4.4, "largest_move_of_a_slab_atom_Å": 0.86, "the_last_copy_is_bonded": "Si to 2 Si and 1 Ta", "the_last_copy's_wavenumbers_cm-1": "265 269 320 511 613 2115", "structure_Å": "Si 6.17 2.23 1.00; H 6.29 2.85 2.37; Si 9.61 5.92 0.86; H 9.91 6.27 2.29; Si 8.93 1.81 2.00; H 8.18 2.25 3.22; Si 8.43 8.53 0.68; H 8.22 7.56 1.82; Si 5.78 7.67 1.09; H 6.39 7.72 2.47; Si 12.11 5.00 1.58; H 11.55 4.80 2.96; Si 3.58 7.97 1.87; H 3.78 7.64 3.34; Si 2.65 4.01 0.69; H 2.79 4.04 2.17; Si 4.23 0.86 1.52; H 3.44 1.73 2.46; Si 9.46 10.27 1.83; H 10.05 9.65 3.08; Si 1.61 6.27 2.40; H 2.36 5.72 3.59; Si 0.89 10.16 2.92; H 0.81 10.60 4.36; Si 6.16 11.14 2.42; H 6.02 10.35 3.69; Si 12.85 1.50 2.28; H 13.26 2.15 3.57; Si 2.96 10.20 1.82; H 3.90 10.44 3.00; Si -1.80 9.20 0.90; H -2.02 9.49 2.36; Si 0.09 4.61 1.71; H 0.44 3.53 2.69; Si 0.18 8.07 2.21; H -1.01 7.56 3.00; Si 1.81 1.72 0.41; H 1.35 1.54 1.83; Si 5.11 5.37 0.61; H 4.77 4.77 1.96; Si 7.51 4.74 1.26; H 7.10 5.02 2.67"}}, {"copies": 22, "per_nm²": 14.4, "mean_of_all_copies_eV": {"rev-vdW-DF2": -0.11, "r²SCAN+rVV10": -0.09, "optB88-vdW": 0.04, "RPBE": 0.25}, "in_rev-vdW-DF2": {"copies_by_their_bonds": {"Si to 2 Si and 2 Ta": 5, "Si to 1 Si": 5, "Si to 2 Si and 1 Ta": 4, "Si to 1 Si and 1 Ta": 2, "Si to 3 Si and 1 Ta": 2, "Si to 1 Ta": 1, "Si to 3 Si and 2 Ta": 1, "no bond to the slab": 1, "Si to 2 Si": 1}, "bonds_to_the_slab_Å": {"Si–Si": "2.31 to 2.87", "Si–Ta": "2.55 to 2.85"}, "to_the_nearest_other_copy_Å": "2.30 to 2.45", "contacts_of_bonding_length_between_copies": {"Si–Si": 31}, "mean_bader_charge_e": -0.09, "work_function_eV": 4.32, "largest_move_of_a_slab_atom_Å": 0.86, "the_last_copy_is_bonded": "Si to 2 Si and 1 Ta", "the_last_copy's_wavenumbers_cm-1": "248 290 307 601 695 2056", "structure_Å": "Si -2.22 4.78 1.56; H -2.80 4.63 2.94; Si 8.90 1.81 2.00; H 8.16 2.27 3.22; Si 9.57 5.61 0.83; H 9.69 5.81 2.31; Si 12.78 1.58 2.28; H 13.17 2.24 3.58; Si 7.41 4.66 1.25; H 7.12 5.01 2.67; Si 6.13 11.16 2.43; H 6.02 10.40 3.72; Si 0.08 4.52 1.72; H 0.48 3.43 2.68; Si 6.18 2.24 0.98; H 6.33 2.90 2.34; Si 10.77 7.91 1.37; H 10.50 7.76 2.83; Si 2.97 10.22 1.84; H 3.93 10.42 3.02; Si -0.22 -0.26 1.82; H 0.49 -0.65 3.09; Si 0.15 8.09 2.21; H -1.08 7.68 3.00; Si 8.33 8.59 0.85; H 8.17 7.55 1.95; Si 5.07 5.38 0.61; H 4.79 4.73 1.95; Si 1.51 6.24 2.40; H 2.27 5.74 3.61; Si 5.74 7.65 1.11; H 6.31 7.69 2.50; Si 1.84 1.74 0.40; H 1.35 1.52 1.81; Si 0.92 10.17 2.94; H 0.81 10.55 4.40; Si 2.67 4.02 0.70; H 2.77 4.07 2.18; Si 3.54 7.98 1.85; H 3.68 7.62 3.31; Si -1.72 9.33 0.97; H -1.77 10.01 2.34; Si 4.29 0.92 1.55; H 3.42 1.74 2.46"}}], "denser_layers": "With 23 copies PET-MAD's relaxations left no such layer: a copy broke up (22 starts); a copy rose out of contact with the slab (9 starts); one of the slab's atoms left its site (1 start). DFT didn't try that count. So the last row is where the search ended, and a real layer may saturate before or after it.", "lower_structures": ["In rev-vdW-DF2, with 21 in the cell, a start in which a copy broke up ended 0.78 eV a cell lower, so that layer is at best metastable.", "In rev-vdW-DF2, with 22 in the cell, a start in which a copy broke up ended 0.88 eV a cell lower, so that layer is at best metastable."], "whether_the_methods_agree_on_further_copies": {"margin_eV": 0.05, "on_each_member's_sign": {"agree": 4, "disagree": 0}, "on_each_pair's_order": {"agree": 5, "disagree": 0, "too_close_to_tell": 1}}, "doubts": ["Some of these results are doubtful; see the notes after them."], "notes_on_the_results": {"doubts": ["With 12, 18, 21, 22 in the cell, atoms of the slab move by up to 1.1 Å, which the listed structures don't show. So those energies include a lifting of atoms or a rebuilding of the face, which wasn't searched for itself. They can lie several eV a cell above the lowest, so no further copy's energy is listed between such a row and the next."]}, "run_times": ["a search for a fragment's layers with the learned potential PET-MAD (135 atoms): 2,784 s on 16 vCPUs (AMD EPYC).", "anneals by molecular dynamics, and relaxations with a learned potential, and not DFT, 9 runs (89 to 131 atoms): 91 to 150 s each on one shared H100.", "relaxations with a learned potential, and not DFT, 9 runs (89 to 131 atoms): 1 to 2 s each on one shared H100.", "rev-vdW-DF2 relaxation of a slab in our DFT code, 39 runs (87 to 131 atoms): 36 to 360 s each on 16 vCPUs (AMD EPYC, Intel Xeon).", "rev-vdW-DF2 single point on a slab in our DFT code, with a search for lower electronic states, 11 runs (87 to 131 atoms): 24 to 469 s each on 16 vCPUs (AMD EPYC, Intel Xeon).", "r²SCAN+rVV10 single point on a slab in our DFT code, with a search for lower electronic states, 10 runs (87 to 131 atoms): 135 to 238 s each on 16 vCPUs (AMD EPYC).", "optB88-vdW single point on a slab in our DFT code, with a search for lower electronic states, 10 runs (87 to 131 atoms): 43 to 75 s each on 16 vCPUs (AMD EPYC).", "RPBE single point on a slab in our DFT code, with a search for lower electronic states, 10 runs (87 to 131 atoms): 42 to 75 s each on 16 vCPUs (AMD EPYC, Intel Xeon).", "rev-vdW-DF2 force constants of an adsorbate by finite differences in our DFT code, 9 runs (89 to 131 atoms): 173 to 266 s each on 16 vCPUs (AMD EPYC)."]}